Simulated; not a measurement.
{"formula": "Sr2CaBN3", "space_group": "P4/mmm", "property": "point defect", "of": {"defect": "Sr vacancy"}, "method": {"name": "r²SCAN supercell at one k-point, searched from several starting structures in PBEsol, corrected for its size, and set against HSE06's band edges", "program": "VASP 6.6.1, with our DFT code for the band edges and the permittivity, and pydefect 0.10.1 for the correction", "known_error": "This sort of defect wasn't checked systematically, but donors' levels deeper than 0.1 eV were 0.4 eV from measured ones on average, and anion vacancies' 0.6 eV, and localised holes were up to 0.8 eV too deep; formation energies were 0.5 eV off for Schottky and Frenkel pairs, nearly all in halides, and a like calculation of neutral oxygen vacancies was 0.8 eV off."}, "notes": ["Charges from +2 to −2 were calculated, in a supercell of 56 atoms whose images lie 10.5 Å apart. There, at one mean-value k-point, away from Γ, VASP relaxed 19 defect structures with PBEsol, and then, with r²SCAN, the best at each charge that the defect held. A relaxation stops, often at its first step in the second functional, once it is predicted to gain under 4 meV more in the first or 8 meV in the second, and that gain is counted. One that runs out of steps may have up to 50 meV left. The size correction (after Kumagai and Oba) uses a static permittivity of 24 to 124 by axis.", "At a charge of 0 or above, the vacancy's holes can bond the anions around it in many ways. So further starting structures brought those anions together, or moved one towards the empty site. The most promising new structures, if any, were also relaxed in r²SCAN, and count where it finds them clearly lower. A still lower one isn't ruled out.", "N₂ is taken as no richer than at 1000 K and 1 bar, and all else is at 0 K.", "The remaining notes are on the crystal's structure and ground state.", "The gap in r²SCAN is typically 20 to 30% too narrow, by our tests."], "caution": "Some of these results are doubtful; see the notes after them.", "structure": {"cell": {"a": 3.716, "c": 8.379}, "sites": [["Sr", "2g", 0, 0, 0.2849], ["Ca", "1c", 0.5, 0.5, 0], ["B", "1d", 0.5, 0.5, 0.5], ["N", "1a", 0, 0, 0], ["N", "2h", 0.5, 0.5, 0.3392]], "relaxed_in": "r²SCAN", "starting_structure": "a calculated one, made by putting other elements into a structure from the Materials Project or the Crystallography Open Database and relaxing it with the learned potential PET-OMat"}, "values": {"host_band_gap_eV": 1.7, "stable_charges": [0, -1, -2], "further_charges_may_be_stable": true, "transition_levels": [{"charges": "0/-1", "above_valence_band_eV": null, "below_conduction_band_eV": null}, {"charges": "-1/-2", "above_valence_band_eV": 0.25, "below_conduction_band_eV": 1.45}], "formation_energy_with_fermi_level_at_valence_band_top_eV": {"0": null, "-1": 3.54, "-2": 3.78}, "formation_energy_with_fermi_level_in_mid_gap_eV": 2.09, "growth_for_these_energies": {"favours_the_defect": "most", "chemical_potentials_from_elements_at_0_K_eV": {"Sr": -0.63}, "in_equilibrium_with": ["the phases into which the crystal would decompose, in its place", "N₂ gas at 1000 K and 1 bar", "solid Sr₃BN₃ (structure by analogy)", "solid Sr₃B₂N₄ from OQMD"]}, "opposite_growth": {"chemical_potentials_from_elements_at_0_K_eV": {"Sr": -0.16}, "in_equilibrium_with": ["the phases into which the crystal would decompose, in its place", "solid Sr₃BN₃ (structure by analogy)", "solid Sr₃B₂N₄ from OQMD", "solid Sr₂N from the Materials Project"], "adds_to_formation_energy_eV": 0.47}, "unpaired_electrons": {"-1": 1, "-2": 0}}, "ground_state": {"method": "r²SCAN", "program": "our DFT code", "energy_above_hull_meV_per_atom": 18, "magnetic_order": "none"}, "notes_on_the_results": {"notes": ["Aligned by the mean electrostatic potential, HSE06's valence-band top lies 0.41 eV below r²SCAN's, and its conduction-band bottom 0.04 eV above r²SCAN's, whose gap is 1.25 eV with the supercell's settings. Unless it is said below, a deep level stays put while those edges move, so its depth changes by that edge's shift.", "The level (0/−1) isn't given: a further hole may well be held like the one before it, but this method can't show how deeply. At the level (−1/−2) the hole is localised on and around one N (one with 4 Ca and 1 Sr neighbours), though it is at the point of spreading. Its energy is taken from the orbital that it empties, in the distorted cell with that orbital filled, since r²SCAN would spread it out, and moves with the valence-band top from r²SCAN to HSE06. In our tests holes that spread this far over their neighbours came out 0.2 to 0.3 eV too deep in a cell of the usual size. So this acceptor may really be shallow. It isn't known whether the defect can turn positive.", "At a charge of −2, its 5 nearest N (at first 2.39 to 2.67 Å away) move about 0.2 Å outwards. At a charge of −1 the defect has the localised hole. 32% of its orbital is on one N, with 45% in all on five more N, up to 7.4 Å away. The first N's bond to Sr, of 2.33 Å, lengthens by 0.06 Å, and its 4 bonds to Ca, of 2.44 to 2.54 Å, lengthen by between 0.02 and 0.06 Å.", "These energies put the crystal 18 meV per atom above its competing phases of other formulas, which is within the functional's error, so it is taken as level with them, which narrows the chemical potentials' range or fixes them.", "The following capture's numbers are only for information, and aren't settled, since the carrier is loosely trapped, and in GaN such a one's emission came out 0.8 eV too low. At a charge of −1 the defect can capture an electron from the conduction-band bottom, which frees 1.45 eV. The atoms then move, by 1.5 amu^½ Å in mass-weighted distance, and give 0.46 eV to phonons, so the emission peaks at 0.99 eV. Of that relaxation, 0.26 eV is the correction for the cell's size, mostly for the ions' polarisation beyond it. The motion and its forces are only those within the cell. By the forces that set off that motion, the phonons' mean energy is 39 meV, and so the Huang–Rhys factor is 12. That makes the band 0.31 eV wide at half its height in the cold, and 0.39 eV at 300 K. The two states' parabolas cross 0.53 eV up, which is the classical barrier to capture without light. Any error in HSE06's gap passes into these energies.", "These numbers aren't settled, and are only for information. With the Fermi level at the valence-band top, the formation energy came out at 3.54 eV or less at a charge of 0. A bound isn't a run's energy, but that of the next charge with a weakly bound carrier added."]}, "run_times": {"this_property": ["Our DFT code, r²SCAN single point (7 atoms, 72 k-points): 5 s on 4 vCPUs (AMD EPYC).", "Our DFT code, HSE06 single point with band energies (7 atoms, 128 k-points, bands at 1 k-point): 24 s on 16 vCPUs (AMD EPYC).", "Our DFT code, r²SCAN single point with band energies (7 atoms, 216 k-points, bands at 4 k-points): 5 s on 4 vCPUs (AMD EPYC).", "Our DFT code, r²SCAN DFPT Γ-point phonons, permittivity and Born charges with their ground state (7 atoms, 196 k-points, further k-points of its own for the field's response): 16 s on 16 vCPUs (AMD EPYC).", "Our DFT code, r²SCAN DFPT Γ-point phonons with their ground state (7 atoms, 768 k-points): 27 s on 16 vCPUs (AMD EPYC).", "pydefect, finite-size charge corrections, 19 runs: 2 to 3 s each on 4 vCPUs (AMD EPYC), summing to 48 s.", "Its runs, timed or not, include those on the perfect crystal, and any on an element, but not those behind its hull of competing phases."]}}